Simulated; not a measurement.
{"formula": "Cs2WCl4F2", "space_group": "C2/m", "property": "Bader charges", "method": {"name": "r²SCAN+U+rVV10 (U = 3 eV on W), with Bader's analysis of the density", "program": "our DFT code", "known_error": "In our tests on over 100 crystals, our DFT code's and VASP's mean charges of an element differed by 0.01 e in the median, and by about 0.3 e at most, in perchlorates, where our DFT code's match a calculation with all the electrons."}, "notes": ["A Bader charge is not an oxidation state: in a salt it's usually smaller, and in an alloy it also counts how the atoms share the space.", "Our own script averages the atoms' charges, and gives any maximum of the density on a bond between two like atoms of a non-metal or metalloid to those atoms.", "The values leave out spin–orbit coupling.", "The remaining notes are on the crystal's structure and ground state.", "The magnetic orders were compared without spin–orbit coupling, which is strong on W, and can change which is lowest.", "r²SCAN+U+rVV10 can choose the wrong magnetic order, or give one to a crystal that really has none."], "caution": "The crystal's structure or ground state is in some doubt; see the notes after the results.", "structure": {"cell": {"a": 11.755, "b": 7.087, "c": 5.804, "beta": 100.88}, "sites": [["Cs", "4i", 0.3319, 0, 0.6709], ["W", "2a", 0, 0, 0], ["Cl", "8j", 0.093, 0.2409, 0.8063], ["F", "4i", 0.1325, 0, 0.2568]], "relaxed_in": "r²SCAN+U+rVV10 (U = 3 eV on W)", "starting_structure": "a calculated one from the Alexandria database"}, "values": {"mean_charges_e": {"Cs": 0.89, "W": 2.38, "Cl": -0.67, "F": -0.74}, "mean_basin_volumes_Å3": {"Cs": 35.2, "W": 12.3, "Cl": 30.2, "F": 16.9}}, "ground_state": {"method": "r²SCAN+U+rVV10", "program": "our DFT code", "energy_above_hull_meV_per_atom": 11, "magnetic_order": "antiferromagnetic"}, "notes_on_the_results": {"notes": ["The remaining notes are on the crystal's structure and ground state.", "The gap in r²SCAN+U+rVV10 may be too narrow, but a U on Mo or W can also open a gap in a crystal that is really a metal."]}, "run_times": {"this_property": ["Our DFT code, r²SCAN+U+rVV10 single point with Bader charges (18 atoms, 90 k-points, spin-polarised): 2.9 min on 16 vCPUs (Intel Xeon)."]}}